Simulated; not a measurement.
{"formula": "Li3Mg2MoO6", "space_group": "C2/m", "property": "relaxed structure and formation energy", "method": {"name": "r²SCAN+U (U = 2.7 eV on Mo)", "program": "dft", "known_error": "On oxides and halides with a U in our tests, it missed measured formation enthalpies by 0.03 eV per atom and volumes by 1% on average. Its competing phases and elements may have used any of our builds. Put on one zero, their energies agreed within 0.13 meV per atom in nine of ten, but about one magnetic run in fifty ended in another state."}, "notes": ["A learned potential took the relaxation's first steps, and DFT finished it. No distortion of lower symmetry was looked for, except any that an order of spins or orbitals brings, so the crystal may be unstable against one.", "The hull is built from a list of measured and predicted phases of these elements, in the same method. Most of those were relaxed by a learned potential and then loosely by DFT, which in a few left the potential's cell as it was.", "The energies of the metals with a U, and of O₂, F₂ and Cl₂, each have a shift that is fitted to measured formation enthalpies.", "A label such as Li1 counts that element's sites, in the structure's order.", "The formation energy is relative to bcc Li, hcp Mg, Mo's fitted energy and O₂'s fitted energy.", "Our list of phases has no other structure of this formula, so none was compared.", "Its gap is called direct or indirect in the zone of the magnetic cell, which is twice as large as the crystal's primitive cell and folds its bands.", "The gap in r²SCAN+U may be too narrow, but a U on Mo or W can also open a gap in a crystal that is really a metal.", "r²SCAN+U can choose the wrong magnetic order, or give one to a crystal that really has none.", "A U can give moments to a compound with one d electron that really has none, as it does the metal SrVO₃, and VO₂, whose ions really pair."], "caution": "Some of these results are doubtful; see the notes after them.", "structure": {"cell": {"a": 5.121, "b": 9.021, "c": 5.085, "beta": 108.82}, "sites": [["Li", "2a", 0, 0, 0], ["Li", "4g", 0, 0.3205, 0], ["Mg", "4h", 0, 0.1703, 0.5], ["Mo", "2d", 0, 0.5, 0.5], ["O", "4i", 0.2595, 0, 0.72], ["O", "8j", 0.2374, 0.3384, 0.7341]], "relaxed_in": "r²SCAN+U (U = 2.7 eV on Mo)", "before_relaxation": {"source": "a calculated one from the Alexandria database", "space_group": "C2/m", "cell": {"a": 5.197, "b": 9.14, "c": 5.174, "beta": 108.9}, "sites": [["Li", "2a", 0, 0, 0], ["Li", "4g", 0, 0.3221, 0], ["Mg", "4h", 0, 0.1701, 0.5], ["Mo", "2d", 0, 0.5, 0.5], ["O", "4i", 0.2586, 0, 0.7207], ["O", "8j", 0.2377, 0.3383, 0.7335]]}}, "values": {"formation_energy_eV_per_atom": -2.468, "energy_above_hull_meV_per_atom": 30, "band_gap_eV": 1.54, "gap_is_direct": false, "least_direct_gap_eV": 1.59, "density_g_per_cm3": 3.9, "volume_Å3_per_atom": 9.26, "magnetic_order": "antiferromagnetic", "kind_of_order_is_decided_in_this_method": true, "net_moment_μB_per_formula_unit": 0.0, "dimensions_of_bonding": 3, "is_polar": false, "nearest_neighbours_Å": {"Mo–O": 1.91, "Mg–O": 2.06, "Li–O": 2.1}, "neighbours": {"Li1": "6 O (4 at 2.14 and 2 at 2.24 Å) [LiO₆ octahedron, angles 86 to 94°]", "Li2": "6 O (2 at 2.10, 2 at 2.13 and 2 at 2.24 Å) [LiO₆ octahedron, angles 81 to 95°]", "Mg": "6 O (2 at 2.06, 2 at 2.07 and 2 at 2.10 Å) [MgO₆ octahedron, angles 82 to 95°]", "Mo": "6 O (2 at 1.91 and 4 at 2.02 Å) [MoO₆ octahedron]", "O1": "1 Mo at 1.91 Å, 2 Mg at 2.10 Å and 3 Li at 2.24 Å", "O2": "1 Mo at 2.02 Å, 2 Mg at 2.06 and 2.07 Å and 3 Li (1 at 2.10, 1 at 2.13 and 1 at 2.14 Å)"}, "shortest_distances_of_other_pairs_Å": {"Li–Li": 2.86, "Li–Mg": 2.88, "Mg–Mg": 2.94, "Li–Mo": 2.97, "Mg–Mo": 2.97}, "lowest_mixture_of_other_formulas": [{"formula": "Li4MoO5", "space_group": "C2/c", "share_of_atoms": 0.556, "formation_energy_eV_per_atom": -2.256, "structure_is_from": "OQMD"}, {"formula": "MgO", "space_group": "Fm-3m", "share_of_atoms": 0.333, "formation_energy_eV_per_atom": -3.047, "structure_is_from": "the Materials Project"}, {"formula": "LiMoO2", "space_group": "R-3m", "share_of_atoms": 0.111, "formation_energy_eV_per_atom": -2.058, "structure_is_from": "the Materials Project"}], "energy_above_that_mixture_meV_per_atom": 30}, "notes_on_the_results": {"notes": ["Through its 6 O, each Li shares edges with 6 Li, 4 Mg and 2 Mo, and corners with 4 Mg and 2 Mo. Through its 6 O, Mg shares edges with 6 Li, 3 Mg and 3 Mo, and corners with 6 Li. Through its 6 O, Mo shares edges with 6 Li and 6 Mg, and corners with 6 Li.", "The Li₄MoO₅ in the mixture lies 11 meV per atom below a measured form, which is in space group P-1 (COD 1535531).", "Occupations of the d shells' natural orbitals, out of 1 for each spin, with U = 2.7 eV on Mo: Mo, majority 0.99, 0.42, 0.39, 0.34, 0.33 and minority 0.39, 0.38, 0.29 × 2, 0.23.", "The electrons with a U may settle in several states, and this is the lowest that a search found in this cell."]}, "run_times": {"relaxation_and_ground_state": ["The learned potential PET-MAD, first guess at the structure, which DFT may not use (12 atoms): 9 s on 4 vCPUs (AMD EPYC).", "r²SCAN+U single point, 10 runs: from 6 s (12 atoms, 60 k-points, light settings) to 21 s (12 atoms, 100 k-points, spin-polarised) on 4 vCPUs, summing to 2.5 min.", "r²SCAN+U single point, 5 runs (spin-polarised): from 8 s (12 atoms, 360 k-points) to 15 s (12 atoms, 384 k-points) on 16 vCPUs, summing to 55 s.", "r²SCAN+U search for the lowest filling of the orbitals, 2 runs (spin-polarised, light settings): 17 s (24 atoms, 12 k-points) and 1.9 min (12 atoms, 3×3×3 k-mesh) on 4 vCPUs (Intel Xeon).", "r²SCAN+U relaxation (12 atoms, 192 k-points, spin-polarised, 10 steps): 18 s on 16 vCPUs (Intel Xeon).", "r²SCAN+U single point with band energies, 3 runs (24 atoms, 192 k-points, spin-polarised): from 18 s (bands at 45 k-points) to 34 s (bands at 78 k-points) on 16 vCPUs (Intel Xeon), summing to 76 s.", "Together these used 59 vCPU-minutes."]}}